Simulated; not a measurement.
{"formula": "Y2TiNbSi2", "space_group": "P-4m2", "property": "magnetic moments under pressure", "method": {"name": "r²SCAN, from cells of slightly less and more volume with the shape and atoms relaxed, at 0 K", "program": "dft", "known_error": "In our tests of r²SCAN on three strongly magnetic metals, the net moment's fall with pressure was within 12% of the measured one in two of them, but three times too small in YFe₂, and in 29 crystals whose d ln m/d ln V was 1 or more, another meta-GGA found no magnetic order in half, and typically differed by a factor of two in the rest."}, "notes": ["The remaining notes are on the crystal's structure and ground state.", "r²SCAN can give a metal moments that are too large, or that the real one lacks, and can choose the wrong order."], "values": {"log_moment_slope_with_log_volume": 0.02, "hydrostatic_bulk_modulus_GPa": 99.1}, "structure": {"cell": {"a": 4.004, "c": 7.738}, "sites": [["Y", "2g", 0, 0.5, 0.3481], ["Ti", "1a", 0, 0, 0], ["Nb", "1b", 0.5, 0.5, 0], ["Si", "2g", 0, 0.5, 0.764]], "relaxed_in": "r²SCAN", "starting_structure": "a calculated one from the Open Quantum Materials Database"}, "ground_state": {"method": "r²SCAN", "program": "dft", "energy_above_hull_meV_per_atom": 8, "magnetic_order": "antiferromagnetic"}, "notes_on_the_results": {"notes": ["With 2% less and more volume (steps of 0.02 in ln V), and the shape and atoms relaxed, in the same magnetic order, the pressure changes by +2.07 and −1.89 GPa, which is a bulk modulus of 99.1 GPa. Each 1% of volume changes a by 0.32% and c by 0.36%.", "The integral of the spin density's size, which is 0.19 μB per atom, changes by +0.04% when squeezed and by +0.11% when stretched, so d ln m/d ln V is 0.02."]}, "run_times": {"this_property": ["r²SCAN relaxation in a fixed cell, 5 runs (12 atoms, 392 k-points, spin-polarised): from 26 s (1 step) to 62 s (4 steps) on 16 vCPUs (AMD EPYC), summing to 3.7 min."]}}